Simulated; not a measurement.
{"formula": "Hg(OH)F", "space_group": "P2_12_12_1", "property": "large polarons", "method": {"name": "r²SCAN, by Fröhlich's model and Feynman's solution of it, from the band masses, the Born charges and the vibrations at Γ", "program": "dft", "known_error": "In our tests on six simple semiconductors and halides, the electrons' coupling lay within 20% of the value that follows from measurements in five (listed by Devreese, arXiv:cond-mat/0004497) and was half of it in CuCl (whose measured phonon we took from memory), and holes, edges of d or f bands and compounds of Pb, Bi or Po weren't tested."}, "notes": ["Spin–orbit coupling is left out. Where an edge is made of the levels of Hg, other than s levels, it can change that carrier's mass severalfold, and the other values change with the mass.", "Masses are in electron masses, at the polar phonons' energy from each band edge, and α is the Fröhlich coupling. The model leaves out short-range forces, which can trap a carrier whatever its α.", "Here k is in the reciprocal vectors of the cell that is given.", "The remaining notes are on the crystal's structure and ground state.", "The gap in r²SCAN is typically 20 to 30% too narrow, by our tests."], "values": {"electron_frohlich_coupling": 2.58, "electron_polaron_binding_meV": 115, "electron_polaron_mass_m_e": 0.97, "hole_frohlich_coupling": 4.87, "hole_polaron_binding_meV": 228, "hole_polaron_mass_m_e": 8.5, "mean_longitudinal_polar_phonon_meV": 43}, "structure": {"cell": {"a": 4.945, "b": 5.969, "c": 6.921}, "sites": [["Hg", "4a", 0.2463, 0.0039, 0.1386], ["O", "4a", 0.0361, 0.9023, 0.3891], ["H", "4a", 0.1397, 0.4893, 0.1081], ["F", "4a", 0.0957, 0.392, 0.6109]], "relaxed_in": "r²SCAN", "starting_structure": "a measured one from the Crystallography Open Database"}, "ground_state": {"method": "r²SCAN", "program": "dft", "energy_above_hull_meV_per_atom": 0, "magnetic_order": "none"}, "notes_on_the_results": {"notes": ["ε∞ is 3.43 and ε₀ is 8.75, and 1/ε∞ − 1/ε₀, as a mean over directions, is 0.178. The longitudinal polar modes that screen most lie between 24 and 68 meV.", "Electrons, at Γ: the conductivity mass is 0.57, and α uses ⟨√m⟩² = 0.58. Summed over the polar modes, α is 2.58, and with a mean phonon of 43 meV the length √(ħ/2mω) is 12.3 Å. The polaron is bound by 115 meV, and its mass is 0.97.", "Holes, at the zone-boundary point k = (0, 0.5, 0): the conductivity mass is 2.1, and α uses ⟨√m⟩² = 2.1, over 2 bands. Summed over the polar modes, α is 4.87, and with a mean phonon of 44 meV the length √(ħ/2mω) is 6.5 Å. The polaron is bound by 228 meV, and its mass is 8.5. The bands' mixing, which is left out, would make the polaron heavier. By direction and band, the masses run from about 1.1 to 6.1 or more, so one mass stands for them only roughly. Another valley at a point near k = (0.44, 0, 0), 0.08 eV further from the gap, is left out."]}, "run_times": {"this_property": ["r²SCAN DFPT Γ-point phonons, permittivity and Born charges with their ground state (16 atoms, 72 k-points, further k-points of its own for the field's response): 1.9 min on 16 vCPUs (Intel Xeon).", "r²SCAN single point with band energies, 5 runs (16 atoms, 48 k-points): from 16 s (bands at 4 k-points) to 38 s (bands at 56 k-points) on 4 vCPUs (Intel Xeon), summing to 2.3 min.", "Together these used 40 vCPU-minutes."]}}